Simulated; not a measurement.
{"formula": "ZrTe3", "space_group": "P2_1/m", "property": "phonon spectrum", "method": {"name": "harmonic phonons by finite displacements in r²SCAN+rVV10", "program": "The DFT code for the forces and phonopy 4.13 for the interpolation, with our own scripts for the force constants and sums", "known_error": "In our tests on crystals that r²SCAN makes metals without moments, the entropy at 298 K was typically 2% from the measured one and at worst 13% too low (13 crystals), the highest optical frequency at Γ, without any longitudinal shift, typically 4% and at worst 14% (14), and the zone's boundary wasn't tested."}, "notes": ["The force constants are from frozen waves at 12 distinct wavevectors, on a superlattice that is at least 11 Å across. The softest waves were calculated again with more k-points.", "The electrons are smeared by 0.15 eV, which weakens any anomaly that comes from the Fermi surface.", "The sums over the modes are given whether or not the crystal survives to each temperature, and leave out anharmonicity, thermal expansion and the electrons' part.", "The k-points can move a metal's low modes far: in our tests a denser mesh raised one by half in one metal, and made a large imaginary one real in another.", "An instability that the Fermi surface causes between the calculated wavevectors could be missed, as could a weak one to a uniform strain.", "The Debye temperature is that of a Debye spectrum with the same mean frequency, and can lie far from the usual one, which rests on the sound waves.", "The dispersion's lines are in the reciprocal axes of the conventional cell, and run from Γ up to the wave that doubles the primitive cell. A point with * is interpolated, which is least sure for the lowest branches, and can make a real mode imaginary.", "Wavevectors q are in the reciprocal axes of the conventional cell.", "The values leave out spin–orbit coupling."], "caution": "Some of these results are doubtful; see the notes after them.", "structure": {"cell": {"a": 5.902, "b": 3.944, "c": 10.241, "beta": 97.89}, "sites": [["Zr", "2e", 0.2104, 0.25, 0.3332], ["Te", "2e", 0.0706, 0.25, 0.83], ["Te", "2e", 0.5941, 0.25, 0.8366], ["Te", "2e", 0.7365, 0.25, 0.4466]], "relaxed_in": "r²SCAN+rVV10", "starting_structure": "a measured one from the Crystallography Open Database"}, "values": {"has_imaginary_modes": false, "highest_frequency_cm-1": 219, "optical_frequencies_at_gamma_cm-1": [36, 53, 58, 61, 68, 69, 83, 90, 92, 98, 102, 105, 120, 131, 143, 168, 170, 172, 184, 209, 213], "frequencies_at_zone_boundary_cm-1": {"q = (0, 0, 1/2)": [12, 20, 32, 35, 52, 53, 59, 68, 69, 72, 91, 93, 98, 99, 112, 120, 134, 141, 168, 170, 172, 184, 204, 215], "q = (1/2, 0, 0)": [40, 42, 48, 54, 66, 72, 72, 73, 91, 93, 93, 94, 102, 104, 127, 128, 163, 163, 172, 173, 182, 182, 215, 216], "q = (1/2, 0, 1/2)": [41, 42, 50, 56, 64, 69, 70, 74, 92, 93, 94, 94, 103, 103, 127, 128, 163, 163, 172, 173, 180, 182, 214, 216], "q = (0, 1/2, 0)": [41, 41, 70, 70, 85, 85, 90, 90, 93, 93, 105, 105, 108, 108, 123, 123, 134, 134, 165, 165, 180, 180, 212, 212], "q = (0, 1/2, 1/2)": [41, 41, 74, 74, 84, 84, 85, 85, 94, 94, 105, 105, 108, 108, 124, 124, 134, 134, 165, 165, 180, 180, 212, 212], "q = (1/2, 1/2, 0)": [75, 75, 78, 78, 89, 89, 91, 91, 96, 96, 119, 119, 129, 129, 131, 131, 160, 160, 167, 167, 179, 179, 219, 219], "q = (1/2, 1/2, 1/2)": [75, 75, 79, 79, 88, 88, 90, 90, 97, 97, 119, 119, 129, 129, 131, 131, 160, 160, 167, 167, 179, 179, 219, 219]}, "dispersion_cm-1": {"(ζ, 0, 0)": {"ζ = 0": [0, 0, 0, 36, 53, 58, 61, 68, 69, 83, 90, 92, 98, 102, 105, 120, 131, 143, 168, 170, 172, 184, 209, 213], "ζ = 1/8*": [11, 15, 31, 49, 56, 57, 63, 69, 70, 83, 91, 92, 98, 109, 110, 119, 134, 146, 168, 170, 173, 184, 210, 213], "ζ = 1/4*": [22, 29, 53, 54, 59, 64, 70, 71, 74, 86, 92, 93, 96, 111, 118, 123, 143, 154, 170, 172, 176, 183, 211, 214], "ζ = 3/8*": [32, 41, 48, 58, 64, 69, 71, 73, 88, 92, 93, 94, 96, 107, 125, 127, 156, 162, 171, 173, 180, 182, 214, 215], "ζ = 1/2": [40, 42, 48, 54, 66, 72, 72, 73, 91, 93, 93, 94, 102, 104, 127, 128, 163, 163, 172, 173, 182, 182, 215, 216]}, "(0, ζ, 0)": {"ζ = 0": [0, 0, 0, 36, 53, 58, 61, 68, 69, 83, 90, 92, 98, 102, 105, 120, 131, 143, 168, 170, 172, 184, 209, 213], "ζ = 1/8*": [17, 20, 37, 39, 52, 59, 69, 77, 77, 81, 92, 93, 99, 107, 112, 119, 129, 138, 170, 178, 181, 181, 205, 210], "ζ = 1/4": [34, 39, 45, 55, 61, 66, 80, 81, 89, 94, 96, 99, 104, 113, 114, 125, 129, 131, 166, 173, 191, 194, 200, 204], "ζ = 3/8*": [40, 41, 65, 67, 68, 78, 79, 97, 98, 99, 101, 102, 107, 109, 118, 128, 128, 135, 164, 167, 182, 187, 205, 213], "ζ = 1/2": [41, 41, 70, 70, 85, 85, 90, 90, 93, 93, 105, 105, 108, 108, 123, 123, 134, 134, 165, 165, 180, 180, 212, 212]}, "(0, 0, ζ)": {"ζ = 0": [0, 0, 0, 36, 53, 58, 61, 68, 69, 83, 90, 92, 98, 102, 105, 120, 131, 143, 168, 170, 172, 184, 209, 213], "ζ = 1/8*": [4, 7, 11, 36, 53, 57, 61, 68, 69, 81, 90, 92, 98, 101, 107, 120, 131, 143, 168, 170, 172, 184, 208, 214], "ζ = 1/4*": [8, 13, 21, 36, 52, 56, 60, 68, 69, 78, 90, 93, 99, 99, 109, 120, 132, 142, 168, 170, 172, 184, 206, 214], "ζ = 3/8*": [11, 18, 29, 35, 52, 54, 60, 68, 69, 74, 91, 93, 98, 99, 111, 120, 134, 142, 168, 170, 172, 184, 204, 215], "ζ = 1/2": [12, 20, 32, 35, 52, 53, 59, 68, 69, 72, 91, 93, 98, 99, 112, 120, 134, 141, 168, 170, 172, 184, 204, 215]}}, "density_of_states": {"bin_width_cm-1": 20, "percent_of_modes": [0, 2, 8, 15, 20, 13, 11, 5, 10, 7, 8]}, "mean_frequency_cm-1": 117, "mean_frequency_by_element_cm-1": {"Zr": 161, "Te": 102}, "debye_temperature_of_the_mean_frequency_K": 224, "widest_gap_cm-1": 0, "zero_point_energy_meV_per_atom": 21.8, "vibrational_free_energy_meV_per_atom": {"50 K": 21, "100 K": 14, "200 K": -12, "298 K": -51, "600 K": -212, "1000 K": -487}, "vibrational_entropy_J_per_K_mol_atoms": {"50 K": 6.6, "100 K": 17.6, "200 K": 32.6, "298 K": 42.1, "600 K": 59.3, "1000 K": 72.0}, "isochoric_heat_capacity_J_per_K_mol_atoms": {"50 K": 11.6, "100 K": 19.5, "200 K": 23.3, "298 K": 24.2, "600 K": 24.8, "1000 K": 24.9}, "isochoric_specific_heat_at_298_K_J_per_g_K": 0.204, "mean_on_site_force_constant_N_per_m": {"Zr": 152, "Te": 91}, "rms_displacement_along_one_axis_at_298_K_Å": {"Zr": 0.087, "Te": 0.1}, "rms_displacement_along_one_axis_at_0_K_Å": {"Zr": 0.038, "Te": 0.039}, "rms_displacement_by_axis_at_298_K_Å": {"Zr": {"a": 0.088, "b": 0.082, "c": 0.089}, "Te": {"a": 0.091, "b": 0.101, "c": 0.107}}}, "measured": ["The measured highest Raman-active phonon that isn't an LO mode is about 215 cm⁻¹, at room temperature, by Raman scattering, on a single crystal (Liu et al., arXiv:2210.07512, 2022).", "A measured frequency includes anharmonicity, which a harmonic one leaves out, and a mode that the measurement doesn't see can lie higher.", "Measured: highest zone-centre phonon 215 cm⁻¹ (monoclinic ZrTe3, 300 K, confocal Raman)."], "ground_state": {"method": "r²SCAN+rVV10", "program": "dft", "energy_above_hull_meV_per_atom": 0, "magnetic_order": "none"}, "notes_on_the_results": {"notes": ["The zone's boundary is listed only where a wave doubles the cell. The softest mode there has 81% of its kinetic energy on Te and 19% on Zr, and moves the atoms mostly along a.", "The spectrum has no gap wider than 6 cm⁻¹.", "The displacements are rough, since they rest on long waves that slide layers, chains or molecules past one another."]}, "run_times": {"this_property": ["r²SCAN+rVV10 single point, 98 runs: from 15 s (8 atoms, 480 k-points) to 2.9 min (32 atoms, 120 k-points) on 16 vCPUs (AMD EPYC), summing to 2.0 h.", "phonopy, phonon spectrum and thermal properties from given force constants (8 atoms): 2 s on 4 vCPUs (AMD EPYC).", "phonopy, phonon density of states from given force constants (8 atoms): 2 s on 4 vCPUs (AMD EPYC).", "phonopy, phonon dispersion from given force constants (8 atoms): 2 s on 4 vCPUs (AMD EPYC).", "Together these used 31 vCPU-hours."]}}